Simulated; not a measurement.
{"formula": "Sc2TiZn", "space_group": "P4/mmm", "property": "optical response and colour of a metal", "method": {"name": "r²SCAN", "program": "dft", "known_error": "In our tests on 21 metals, its reflectance near 633 nm missed the measured one by 4 percentage points in the median, but by 19 to 28 in copper, TiN and AuAl₂, and in an earlier test by 38 in VN."}, "notes": ["The spectrum is that of independent particles, without local fields or spin–orbit coupling. The free electrons' damping isn't calculated, but taken as 0.1 eV. The transitions between bands are smeared by 0.1 eV, and their lifetimes, which would smooth peaks and dips, are left out.", "A reflectance is a flat surface's at normal incidence, and the colour is that of its mirror reflection in daylight. They and ε are means over polarisations. The film is free-standing and has that mean ε, and the sunlight is AM1.5G. The sphere is far smaller than the wavelength, and a value for a range is a mean over photon energy. The dip is the lowest clear local minimum from 390 to 750 nm, and its place is only rough.", "These are the figures of the magnetic order that is given, and can change much with that order. The plasma energy and colour can be far off if the moments are false.", "The lowest plasmon is taken as the first energy at which ε₁ rises through zero with an ε₂ under 2, or under 5 if that zero is sharp. The strongest peak of energy loss can lie far higher. Over 8 eV ε₁ often grazes zero, so the plasmon can be many eV wide, and another zero could have counted. Its energy hasn't been tested against measurement.", "The remaining notes are on the crystal's structure and ground state.", "r²SCAN can give a metal moments that are too large, or that the real one lacks, and can choose the wrong order."], "values": {"unscreened_plasma_energy_of_free_electrons_eV": 2.57, "least_unscreened_plasma_energy_over_polarisations_eV": 1.69, "polarisation_of_plasmon_and_onset": "across c", "lowest_plasmon_eV": 13.87, "interband_onset_eV": null, "reflectance_percent": {"450 nm": 44, "550 nm": 49, "633 nm": 51, "650 nm": 51}, "permittivity_at_633_nm": {"ε1": -0.82, "ε2": 16}, "dip_in_reflectance": {"wavelength_nm": 410, "reflectance_percent": 42}, "interband_ε2": {"0.5 eV": 52, "0.75 eV": 40, "1 eV": 42, "1.25 eV": 33, "1.5 eV": 20, "2 eV": 15, "3 eV": 11, "5 eV": 5.1}, "plasmonic_quality_−ε1/ε2_at_633_nm": 0.05, "colour_CIELAB": {"L*": 76, "a*": -1, "b*": 4, "C*": 4}, "sunlight_absorbed_by_an_opaque_piece_percent": 44, "daylight_through_a_10_nm_film_percent": 30, "width_of_hyperbolic_range_eV": 0.0, "absorption_of_a_small_sphere_in_water_um2_per_um3": {"400 to 700 nm": 19, "700 to 1350 nm": 6.0}, "mean_interband_ε2_from_800_to_2500_nm": 37}, "structure": {"cell": {"a": 3.191, "c": 7.827}, "sites": [["Sc", "2g", 0, 0, 0.2654], ["Ti", "1c", 0.5, 0.5, 0], ["Zn", "1d", 0.5, 0.5, 0.5]], "relaxed_in": "r²SCAN", "starting_structure": "a calculated one from the Alexandria database"}, "ground_state": {"method": "r²SCAN", "program": "dft", "energy_above_hull_meV_per_atom": 68, "magnetic_order": "antiferromagnetic"}, "notes_on_the_results": {"notes": ["The free electrons' plasma energy is 2.57 eV (2.9 across c and 1.7 along c). The plasmon is given for light polarised across c, where the crystal conducts best. That polarisation's ε₁ first rises through zero at 0.69 eV, but with an ε₂ of 34 that is too damped to count as a plasmon. The lowest zero that is sharp, or has little loss, is the plasmon at 13.87 eV.", "Up to 8 eV, the mean ε₂ of the transitions between bands has a local peak of 6.4 at 6.0 eV. For light polarised across c, the ε₂ of the transitions between bands is already over 1 at 0.3 eV, the lowest energy that is looked at, so no onset is given. A clear window, in which it stays under 1 just above the plasmon, is looked for only where the plasmon lies under 5 eV.", "At 633 nm, depending on the polarisation, it reflects 49% across c and 53% along c, a contrast of 4 points.", "The absorption of a small sphere of it in water has no strong, clear peak between 0.5 and 5 eV, but rises to 102 μm² per μm³ by 5 eV. The sphere's plasmon needs ε₁ near −3.5 and a small ε₂.", "From 5.64 eV to 6.16 eV, ε₁ is negative for one polarisation and positive for another, and that is the widest of several such stretches. But to count as hyperbolic it has to be larger in size than ε₂ in both, and no such range is 0.05 eV wide. Within that stretch it comes nearest at 5.78 eV, where ε is −0.44 + 5.1i across c and 0.39 + 4.8i along c."]}, "run_times": {"this_property": ["r²SCAN single point with independent-particle optics (8 atoms, 576 k-points, 124 bands, k·p interpolation between the k-points, spin-polarised): 5.0 min on 4 vCPUs (Intel Xeon)."]}}